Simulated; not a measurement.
{"formula": "Ta2N3", "space_group": "Pnma", "property": "plasma frequency and Fermi velocity", "method": {"name": "r²SCAN", "program": "The DFT code and BoltzTraP2 26.3.1", "known_error": "In our tests on 28 metals, its plasma frequencies missed the measured ones by 13% in the median and were mostly too high, most of all in the magnets Fe and FeSn, at 1.7 and 2.6 times the measured."}, "notes": ["BoltzTraP2 interpolated the bands from 451 irreducible k-points. The sums over the Fermi surface are at 300 K, without spin–orbit coupling. The plasma frequency is Drude's, unscreened. All electrons are taken to have one mean free path λ, which isn't calculated. Correlations that make electrons heavier are left out."], "values": {"plasma_frequency_eV": 2.63, "rms_fermi_velocity_1e5_m_per_s": 3.18, "resistivity_times_mean_free_path_1e-16_ohm_m2": 24.0, "lowest_plasma_frequency_eV": 1.78, "highest_plasma_frequency_eV": 3.37, "resistivity_times_mean_free_path_along_best_axis_1e-16_ohm_m2": 14.2, "resistivity_times_mean_free_path_along_worst_axis_1e-16_ohm_m2": 52.3}, "structure": {"cell": {"a": 8.19, "b": 2.981, "c": 8.148}, "sites": [["Ta", "4c", 0.021, 0.25, 0.1869], ["Ta", "4c", 0.1939, 0.25, 0.5051], ["N", "4c", 0.121, 0.25, 0.9515], ["N", "4c", 0.2803, 0.25, 0.1998], ["N", "4c", 0.4535, 0.25, 0.8747]], "relaxed_in": "r²SCAN", "starting_structure": "a calculated one from the Materials Cloud three-dimensional crystals database, as copied in the data set Massive Atomic Diversity"}, "ground_state": {"method": "r²SCAN", "program": "dft", "energy_above_hull_meV_per_atom": 55, "magnetic_order": "none"}, "notes_on_the_results": {"notes": ["The plasma frequency is 3.37 eV along b, 2.51 along a and 1.78 along c, with a root mean square of 2.63.", "The resistivity times λ is 14.2 × 10⁻¹⁶ Ω m² along b, 28.4 along a and 52.3 along c, with a harmonic mean of 24.0."]}, "run_times": {"this_property": ["r²SCAN single point with band energies, 5 runs (20 atoms, 224 k-points): from 17 s (bands at 78 k-points) to 41 s (bands at 451 k-points) on 16 vCPUs (AMD EPYC), summing to 2.7 min.", "BoltzTraP2, band interpolation and Boltzmann transport, 3 runs (20 atoms, 4 bands): from 3 s (78 irreducible k-points) to 3 s (451 irreducible k-points) on 4 vCPUs (AMD EPYC), summing to 9 s.", "Together these used 44 vCPU-minutes."]}}